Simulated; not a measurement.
{"fragment": "tmm", "formula": "C4H6", "abbreviations": {"tmm": "trimethylenemethane, C4H6"}, "face": "tetragonal WSi₂(112)", "about": "Part of a network of reactions for the thermal atomic layer deposition of WSi2 on itself. The slab was cut from the crystal at rev-vdW-DF2's lattice (a = 3.226, c = 7.858 Å), and is 8.4 Å thick, with its lowest 57% of atoms held and Si outermost. In rev-vdW-DF2 it had the lowest surface energy of 19 endings of 9 low-index faces that aren't polar, each in its smallest cell, at chemical potentials midway between those of the film's equilibria with its two neighbouring solids. In rev-vdW-DF2's tests of this slab with Cl, CO and an adatom, a finer k-mesh than the energies' moved an energy of adsorption by up to 0.005 eV (0.3%), a wider cell (where the site was the same) by 0.04 eV (2.4%), and more held layers by 0.09 eV (5.5%), where the percentages are of those energies' mean size. Its outer atoms shift off their symmetric places, in patterns that lie within 0.02 eV a cell of one another. The film is taken to be this form of the crystal, though it may grow in another, or be amorphous.", "method": "Plane-wave PAW DFT. rev-vdW-DF2 made the structures and vibrations, from starts that learned potentials proposed, and r²SCAN+rVV10, optB88-vdW and RPBE are single points on those structures. optB88-vdW is close kin to rev-vdW-DF2, so their agreement shows little, and RPBE has no dispersion, so it binds large fragments too weakly. A star marks what is adsorbed. Each fragment is alone in its cell on a clean face, where a film that grows is crowded and rough. Energies are electronic, with no zero-point energy unless they say so. The slab is W24Si60, with its lowest 48 atoms held, in a cell of 1.24 nm² by 25 Å, with a dipole correction. Its k-mesh is 2×2 shifted for structures and 3×3 for energies, which are extrapolated from a Gaussian smearing of 0.2 eV. Each energy had a search for lower electronic states. rev-vdW-DF2's also tested for a magnet, and the other methods have spin only where it found one. Free molecules and solids were relaxed in rev-vdW-DF2 too, in cells and meshes of their own, and each method has one cutoff for them and the slab. Atoms count as bonded within 1.22 times the sum of their covalent radii plus 0.1 Å, and hollows of different stacking aren't told apart. Wavenumbers are with the slab held still, so by the reduced mass the stretch of a bond to one of its atoms is too low, by up to about half where that atom is much the lighter.", "search": "The learned potential PET-MAD relaxed 112 starts, which were made by docking it at random sites. It then tried 64 changes to the lowest. Another learned potential relaxed 144 more starts. DFT relaxed 4 of the proposed structures.", "known_errors": ["Against 9 binding energies of H, O and small molecules on Ru, Rh and Ir, derived from measurements, the mean absolute error was 0.33 eV (29% of the mean size) in rev-vdW-DF2, 0.49 (43%) in r²SCAN+rVV10, 0.33 (29%) in optB88-vdW and 0.29 (25%) in RPBE. In rev-vdW-DF2, all of them were too strong. RPBE's error is mostly that of NH₃ and two alkanes, which it binds too weakly or not at all. In rev-vdW-DF2, 7 differences between them of over 0.2 eV (0.61 on average) were 25% off, and 100% had the right sign. So rev-vdW-DF2 missed our pass mark (0.2 eV and 25%, with differences under 50% off and 85% right in sign). Trends between faces are barely tested. No measured case had a halogen, a precursor or a large ligand, or was on Mo or a compound.", "A random 75 early fragments were searched again, about three times as hard and from another seed. In rev-vdW-DF2 that found a state over 0.1 eV lower (3% of a mean formation energy) in 6 of them, by at most 0.8 eV. The larger ones among them had had about 50 to 65 starts on PET-MAD, where later ones have 112."], "first_starts_that_became_something_else_on_PET-MAD": {"cyclo[C(CH2)CH2CH2]*": 3}, "formation_energy_eV": {"reaction": "4 CH4(g) → tmm* + 5 H2(g)", "rev-vdW-DF2": 2.61, "r²SCAN+rVV10": 2.95, "optB88-vdW": 2.54, "RPBE": 3.81, "range": "1.27 eV, 43% of their mean size (0.41 eV without RPBE)", "signs": "agree"}, "in_rev-vdW-DF2": {"bonded": "C to 1 Si (×2)", "bonds_to_the_slab_Å": {"C1–Si(s)": [1.97], "C8–Si(s)": [1.96]}, "own_bonds_Å": {"C1–C4": 1.5, "C4–C5": 1.36, "C4–C8": 1.5}, "bader_charge_e": -1.13, "bader_charges_e": {"C1": -0.58, "C4": -0.03, "C5": -0.09, "C8": -0.58}, "work_function_eV": {"clean": 4.63, "with_it": 4.25}, "largest_move_of_a_slab_atom_Å": 0.58, "poses_and_their_eV_above_it_on_the_structures_mesh": [["C to 1 Si (×2)", 0.0], ["C to 1 Si (×2)", 0.03], ["C to 1 Si (×3)", 0.08]], "structure_Å": "C1 0.00 0.00 2.01; H2 0.80 0.70 2.30; H3 -0.90 0.23 2.60; C4 0.40 -1.44 2.16; C5 -0.56 -2.39 2.31; H6 -0.30 -3.45 2.38; H7 -1.61 -2.13 2.39; C8 1.84 -1.84 2.00; H9 2.53 -1.04 2.29; H10 2.06 -2.74 2.59; Si(s) -0.42 0.42 0.13; Si(s) 2.25 -2.26 0.13"}, "run_times": ["a search for a fragment's poses with the learned potential PET-MAD (94 atoms): 743 s on 16 vCPUs (Intel Xeon).", "relaxations with a learned potential, and not DFT (94 atoms): 29 s on one shared H100.", "rev-vdW-DF2 relaxation of a slab, 5 runs (84 to 94 atoms): 26 to 274 s each on 16 vCPUs (AMD EPYC, Intel Xeon).", "rev-vdW-DF2 single point on a slab, with a search for lower electronic states, 3 runs (84 to 94 atoms): 16 to 247 s each on 16 vCPUs (AMD EPYC).", "r²SCAN+rVV10 single point on a slab, with a search for lower electronic states, 2 runs (84 to 94 atoms): 82 to 105 s each on 16 vCPUs (AMD EPYC).", "optB88-vdW single point on a slab, with a search for lower electronic states, 2 runs (84 to 94 atoms): 29 to 84 s each on 16 vCPUs (AMD EPYC, Intel Xeon).", "RPBE single point on a slab, with a search for lower electronic states, 2 runs (84 to 94 atoms): 19 to 126 s each on 16 vCPUs (AMD EPYC, Intel Xeon).", "rev-vdW-DF2 force constants of an adsorbate by finite differences in the DFT code, 2 runs (94 atoms): 2,334 to 4,876 s each on 16 vCPUs (Intel Xeon)."]}